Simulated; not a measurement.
{"formula": "Ba2Ti6O13", "space_group": "C2/m", "property": "a calculation that gave no result", "of": {"calculation": "the phonons' Boltzmann equation", "settings": {"functional": "r2SCAN+U", "temperature": 300, "grain": 100}}, "method": {"name": "the phonons' Boltzmann equation, for the crystal as relaxed in r²SCAN+U (U = 1.4 eV on Ti)", "program": "dft"}, "notes": ["The remaining notes are on the crystal's structure and ground state.", "r²SCAN+U can choose the wrong magnetic order, or give one to a crystal that really has none.", "A U can give moments to a compound with one d electron that really has none, as it does the metal SrVO₃, and VO₂, whose ions really pair."], "structure": {"cell": {"a": 15.175, "b": 3.954, "c": 9.088, "beta": 98.41}, "sites": [["Ba", "4i", 0.4492, 0, 0.2246], ["Ti", "4i", 0.1207, 0, 0.0991], ["Ti", "4i", 0.1689, 0, 0.4435], ["Ti", "4i", 0.2471, 0, 0.7787], ["O", "2a", 0, 0, 0], ["O", "4i", 0.0709, 0, 0.301], ["O", "4i", 0.13, 0, 0.6201], ["O", "4i", 0.1696, 0, 0.9201], ["O", "4i", 0.2358, 0, 0.2461], ["O", "4i", 0.2996, 0, 0.57], ["O", "4i", 0.3754, 0, 0.8896]], "relaxed_in": "r²SCAN+U (U = 1.4 eV on Ti)", "starting_structure": "a calculated one from the Materials Project"}, "ground_state": {"method": "r²SCAN+U", "program": "dft", "energy_above_hull_meV_per_atom": 0, "magnetic_order": "antiferromagnetic"}, "notes_on_the_results": {"notes": ["The conductivity isn't settled, since in 2 of the first 2 pairs of displaced supercells the electrons settled with other magnetic moments than the crystal's at rest."]}, "run_times": {"this_calculation": ["Drawing of randomly displaced supercells: 4 s on 4 vCPUs (AMD EPYC).", "r²SCAN+U single point, 4 runs (4 k-points, spin-polarised): from 61 s (126 atoms) to 3.8 min (210 atoms) on 16 vCPUs (AMD EPYC), summing to 9.3 min.", "Together these used 2.5 vCPU-hours."]}}